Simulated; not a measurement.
{"material": "amorphous Si₅₆Zr₂₄Al₂₀ oxynitride with 10% N", "nominal_atomic_percent": {"Al": 7.12, "N": 6.44, "O": 57.97, "Si": 19.93, "Zr": 8.54}, "how_its_cells_were_made": "The learned potential PET-MAD-S 1.6 cooled 6 melts of about 101 atoms (starting temperature 3600 to 4200 K) at 80 to 91 K/ps, with its pressure corrected to DFT's, to 45% of their starting temperature, and then to 300 K in a few ps. VASP, in r²SCAN+rVV10 without spin, then relaxed each glass's atoms and volume at 0 K. Springs kept the hot anions from pairing. So fast a quench leaves more disorder than a real glass has, and the composition may really crystallise or unmix.", "cell": "Number 6 of 6. One cell's values scatter about the glass's.", "atoms_in_the_cell": {"Al": 6, "N": 6, "O": 56, "Si": 19, "Zr": 9}, "structure": {"method": "A learned potential's quench, last relaxed in r²SCAN+rVV10 by our DFT code.", "cubic_cell_side_angstrom": 10.688, "positions_angstrom": {"Al": [[3.53, 5.57, 0.78], [9.9, 6.63, 4.05], [2.67, 5.29, 8.28], [1.38, 7.49, 1.63], [2.58, 1.89, 3.28], [7.97, 4.13, 4.49]], "N": [[7.84, 2.65, 1.36], [4.39, 9.1, 4.07], [5.75, 6.97, 5.4], [10.43, 3.87, 1.37], [4.12, 2.57, 3.92], [7.67, 0.38, 10.45]], "O": [[7.39, 5.57, 10.12], [6.46, 4.07, 3.56], [2.31, 9.97, 5.77], [2.89, 2.4, 6.22], [8.33, 5.37, 1.93], [0.39, 2.52, 6.72], [2.09, 1.04, 8.27], [1.33, 6.27, 7.7], [9.86, 1.27, 1.76], [6.67, 10.22, 8.07], [0.51, 5.93, 5.01], [3.01, 0.24, 2.66], [9.55, 8.3, 4.02], [6.54, 8.58, 10.69], [6.83, 2.13, 8.27], [1.08, 7.68, 10.57], [4.16, 5.46, 7.21], [4.1, 5.11, 4.52], [3.6, 9.84, 9.37], [2.19, 3.68, 8.35], [6.86, 4.75, 7.48], [0.98, 1.42, 3.96], [9.09, 1.01, 8.44], [3.58, 5.94, 9.6], [8.39, 9.47, 1.59], [8.72, 0.2, 4.26], [4.62, 0.54, 5.68], [2.17, 4.52, 0.38], [5.25, 6.42, 0.46], [2.86, 6.71, 1.87], [1.36, 10.55, 10.64], [6.23, 7.26, 8.22], [8.28, 8.6, 6.22], [2.85, 7.01, 5.67], [6.05, 7.41, 2.63], [1.93, 2.26, 1.71], [10.63, 6.48, 2.31], [5.68, 0.3, 2.41], [9.25, 3.1, 3.74], [10.48, 10.59, 6.2], [9.04, 3.78, 9.16], [4.41, 8.99, 1.36], [1.01, 9.0, 2.39], [0.47, 8.12, 6.33], [9.1, 8.71, 9.74], [4.59, 4.45, 1.95], [0.65, 2.38, 10.16], [7.0, 9.15, 4.15], [9.89, 5.94, 10.43], [5.48, 2.97, 6.22], [9.08, 6.35, 8.11], [1.17, 9.41, 8.26], [5.55, 3.87, 10.23], [8.06, 3.02, 5.92], [8.49, 5.77, 4.89], [4.43, 8.92, 6.84]], "Si": [[9.35, 2.83, 2.14], [5.79, 8.07, 4.11], [5.55, 7.85, 1.15], [8.01, 9.39, 0.02], [3.92, 9.77, 5.57], [4.79, 4.06, 3.52], [4.37, 10.03, 2.62], [2.12, 10.44, 9.23], [8.51, 9.29, 4.72], [0.97, 9.63, 6.59], [1.31, 6.74, 6.11], [4.26, 6.17, 5.72], [1.84, 2.43, 7.45], [6.87, 3.17, 7.03], [9.82, 5.46, 1.33], [8.77, 5.33, 9.34], [4.31, 2.11, 5.55], [1.24, 3.3, 0.67], [7.51, 0.72, 8.75]], "Zr": [[9.41, 2.08, 10.1], [6.61, 4.39, 1.15], [5.52, 5.45, 9.06], [7.6, 0.55, 2.09], [0.99, 0.11, 1.88], [5.25, 9.01, 8.58], [7.52, 6.83, 6.61], [10.13, 1.62, 5.25], [10.68, 7.67, 9.07]]}}, "density": {"method": "The volume that VASP's r²SCAN+rVV10 gave after the learned potential's quench.", "known_error": "It was 4% from the measured density (root mean square) in 45 oxide glasses and dense films.", "g_per_cm3": 3.4}, "thermal_conductivity": {"method": "Calculated by the harmonic theory of Allen and Feldman, in r²SCAN+rVV10 without spin, by our plane-wave PAW DFT code. That relaxed the cell's atoms again at its volume, to 0.003 eV/Å, and found its force constants by perturbation theory, at 500 eV and Γ. They were interpolated to 4×4×4 wavevectors, with the long-ranged forces of the Born charges. A mode's diffusivity sums its couplings to the others by the heat flux, and we gave that sum's delta function a Gaussian's standard deviation of 1.5 meV, which is four spacings of the lower half of the modes. The modes have Bose–Einstein statistics, and the structure is frozen at every temperature. Anharmonicity, the long free paths of sound waves, any electrons' heat and a film's interfaces are left out.", "known_error": "It usually reads low, and it failed its check on films. For about 55 bulk oxide glasses at room temperature, it gave a median 0.8 of the measured value, and 0.65 to 1.1 for eight in ten. About a quarter of those were measured as diffusivities, which we multiplied by our own heat capacities. For 19 oxide and nitride films the median was 0.8 too, but that range was 0.5 to 1.6, and it predicted the changes between one laboratory's films no better than assuming none. In–Zn and In–Ga–Zn oxides read 0.45 to 0.75, and no oxide of Hf or Zr could be checked. Other temperatures are nearly unchecked, and the cold values can be much lower still, as Si₃N₄'s was at 100 K.", "at_300_k_w_per_m_k": 0.87, "along_x_y_and_z_at_300_k_w_per_m_k": [0.901, 0.899, 0.81], "by_temperature_w_per_m_k": {"100 K": 0.419, "150 K": 0.592, "200 K": 0.715, "250 K": 0.804, "300 K": 0.87, "400 K": 0.96, "500 K": 1.02, "600 K": 1.05}}, "dielectric_response": {"method": "Perturbation theory in r²SCAN+rVV10 by our DFT code, on a shifted 2×2×2 mesh, with the ions' part from the harmonic modes at Γ. One soft mode can dominate that part in a cell.", "known_error": "These weren't themselves checked against measurements. In 356 oxide cells both constants were a median 2% above those of a method in VASP, whose static constant erred by about 25% against measured oxides. That one was 1.6 to 1.8 times too high for five of nine films with much La or Zr, and only 0.4 to 0.6 of the four highest measured constants, those of Nb₂O₅, SrTa₂O₆, LaLuO₃ and a bismuth borate.", "electronic_dielectric_constant": 3.11, "static_dielectric_constant": 8.58, "mean_born_charges_e": {"Al": 2.92, "N": -2.25, "O": -1.94, "Si": 3.37, "Zr": 4.52}}, "run_times": ["r²SCAN+rVV10 relaxation, perturbation theory with a field and Allen–Feldman sums in our DFT code (96 atoms): 359 s on 16 vCPUs (AMD EPYC)."]}